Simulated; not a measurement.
{"formula": "La6MgRu2", "space_group": "C2/m", "property": "plasma frequency and Fermi velocity", "method": {"name": "r²SCAN", "program": "The DFT code and BoltzTraP2 26.3.1", "known_error": "In our tests on 28 metals, its plasma frequencies missed the measured ones by 13% in the median and were mostly too high, most of all in the magnets Fe and FeSn, at 1.7 and 2.6 times the measured."}, "notes": ["BoltzTraP2 interpolated the bands from 580 irreducible k-points. The sums over the Fermi surface are at 300 K, without spin–orbit coupling. The plasma frequency is Drude's, unscreened. All electrons are taken to have one mean free path λ, which isn't calculated. Correlations that make electrons heavier are left out."], "structure": {"cell": {"a": 10.729, "b": 5.375, "c": 9.436, "beta": 101.67}, "sites": [["La", "4i", 0.0384, 0, 0.3569], ["La", "4i", 0.2979, 0, 0.6608], ["La", "4i", 0.3415, 0, 0.1365], ["Mg", "2a", 0, 0, 0], ["Ru", "4i", 0.3828, 0, 0.3976]], "relaxed_in": "r²SCAN", "starting_structure": "a calculated one from the Alexandria database"}, "values": {"plasma_frequency_eV": 2.22, "rms_fermi_velocity_1e5_m_per_s": 3.07, "resistivity_times_mean_free_path_1e-16_ohm_m2": 31.8, "lowest_plasma_frequency_eV": 1.86, "highest_plasma_frequency_eV": 2.77, "resistivity_times_mean_free_path_along_best_axis_1e-16_ohm_m2": 21.7, "resistivity_times_mean_free_path_along_worst_axis_1e-16_ohm_m2": 41.9}, "ground_state": {"method": "r²SCAN", "program": "dft", "energy_above_hull_meV_per_atom": 29, "magnetic_order": "none"}, "notes_on_the_results": {"notes": ["The plasma frequency is 2.77 eV at 5° from c, 1.92 at 5° from the normal to the bc plane and 1.86 along b, with a root mean square of 2.22. On their own k-mesh, these sums have 0.59 states per eV and atom at the Fermi level.", "The resistivity times λ is 21.7 × 10⁻¹⁶ Ω m² at 3° from the normal to the ab plane, 41.4 at 3° from a and 41.9 along b, with a harmonic mean of 31.8."]}, "run_times": {"this_property": ["r²SCAN single point with band energies, 5 runs (9 atoms, 180 k-points): from 14 s (bands at 86 k-points) to 34 s (bands at 320 k-points) on 16 vCPUs, summing to 2.4 min.", "BoltzTraP2, band interpolation and Boltzmann transport, 3 runs (9 atoms, 6 bands): from 2 s (86 irreducible k-points) to 3 s (580 irreducible k-points) on 4 vCPUs (AMD EPYC), summing to 8 s.", "Together these used 38 vCPU-minutes."]}}